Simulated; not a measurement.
{"formula": "Pt9InSn2", "space_group": "P4/mmm", "property": "Bader charges", "method": {"name": "r²SCAN, with Bader's analysis of the density", "program": "our DFT code", "known_error": "In our tests on over 100 crystals, our DFT code's and VASP's mean charges of an element differed by 0.01 e in the median, and by about 0.3 e at most, in perchlorates, where our DFT code's match a calculation with all the electrons."}, "notes": ["A Bader charge is not an oxidation state: in a salt it's usually smaller, and in an alloy it also counts how the atoms share the space.", "Our own script averages the atoms' charges, and gives any maximum of the density on a bond between two like atoms of a non-metal or metalloid to those atoms.", "Electrons between the atoms, as in an electride, count as an atom's unless the density has a maximum there.", "The values leave out spin–orbit coupling."], "values": {"mean_charges_e": {"Pt": -0.4, "In": 1.13, "Sn": 1.25}, "mean_basin_volumes_Å3": {"Pt": 17.2, "In": 12.8, "Sn": 13.4}}, "structure": {"cell": {"a": 4.021, "c": 12.059}, "sites": [["Pt", "1a", 0, 0, 0], ["Pt", "2e", 0, 0.5, 0.5], ["Pt", "2g", 0, 0, 0.3343], ["Pt", "4i", 0, 0.5, 0.167], ["In", "1c", 0.5, 0.5, 0], ["Sn", "2h", 0.5, 0.5, 0.3309]], "relaxed_in": "r²SCAN", "starting_structure": "a calculated one from the Alexandria database"}, "ground_state": {"method": "r²SCAN", "program": "our DFT code", "energy_above_hull_meV_per_atom": 0, "magnetic_order": "none"}, "run_times": {"this_property": ["Our DFT code, r²SCAN single point with Bader charges (12 atoms, 432 k-points): 30 s on 4 vCPUs (AMD EPYC)."]}}